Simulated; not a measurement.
{"property": "hyperfine couplings of a paramagnetic defect, as ESR and ENDOR would see them", "host": "4H-SiC", "formula": "SiC", "defect": "Hg on a site of Si", "symbol": "Hg_Si", "charge": -1, "spin_S": "1/2", "lies_on": "the hexagonal site of Si", "method": "Every coupling is calculated by DFT, and not measured, in the plane-wave PAW program VASP 6.6.1 (a patched build), with the tensors as in Szász, Hornos, Marsman and Gali (Phys. Rev. B 88, 075202). Each is under its method's name: the screened hybrid HSE06; DD-PBE0, an unscreened hybrid with a share of 1/ε∞ = 0.151 of exact exchange (with ε∞ from r²SCAN in our DFT code); the meta-GGA r²SCAN; or the GGA PBEsol. With less exact exchange a trapped carrier tends to spread further. The cell has 160 sites, on r²SCAN's lattice from our DFT code, with the Γ point alone, a cutoff of 400 eV and the PAW files C, Hg and Si_GW. The starting structure and the spin came from an earlier search over sites, shapes and spins, in r²SCAN and HSE06 in our DFT code. HSE06 relaxed it at that spin, aiming at forces under 0.05 eV/Å. Each method was then made self-consistent at that one structure and spin, from HSE06's orbitals. To show the one k-point's error, which is probably smaller in the hybrids, PBEsol was also run on a 2×2×2 Monkhorst–Pack mesh. The contact term includes VASP's perturbative term for the core's polarisation at C, which VASP finds with a GGA's potential in every method. It leaves out the frozen core's polarisation at Hg and Si. The calculation is scalar-relativistic, with no spin–orbit coupling, and so has no g shift and no orbital term. It has no vibrations either. Nuclear spins, moments and abundances are from EasySpin's table, after Stone (IAEA INDC(NDS)-0658 and 0650).", "lab_check": "For nuclei other than transition-metal guests' own, the method passed its check against 73 measured couplings of 45 centres: HSE06's median error in a coupling's size was 7%, with 65 within 30%. DD-PBE0's was 7%, r²SCAN's 10% and PBEsol's 19%. HSE06's median error in 16 measured quadrupole couplings' sizes was 8%, and 58 of 71 centres had the point group of their source's model. Signs weren't checked, and many of the measured values were read from abstracts or from others' tables. Another 8 measured centres have no finished calculation.", "known_error": "In tests in HSE06 on a few centres, the largest coupling of the atom with the most spin changed by up to 7% in a cell twice as large (5 centres, in SiC, AlN, Si₃N₄ and HfO₂), by up to 3% with a higher cutoff and finer grids (9 centres), and by under 1% when relaxed further (10). In the first two of those tests, weaker couplings changed by up to 11% and 6%. All of those were at the Γ point. For five more centres in smaller cells of InGaZnO₄, In₂O₃ and ZnO, three of them at a mean-value point, the higher cutoff and finer grids changed none by over 4%. In narrower gaps the spin reaches further, and the errors are larger: for Se⁺ in Si, in PBEsol, 512 sites on a mesh changed the nearest Si's coupling by about 20%, and a weaker one by over a factor of two. Each PAW file was tested on a few small radicals or free ions, against all-electron X2C in PySCF in the same functional, with the coupling's operator by our own code. Each isotope below has VASP's error in a for the worst test with s-like spin, and for the worst with pure p or d spin, whose a comes from polarisation alone, where there was such a test. Those errors are percentages of the all-electron HSE06 value, and a positive one lies on the side away from zero. With p or d spin, much of r²SCAN's and PBEsol's difference from HSE06 in a is this error in the core's treatment, so b and the atoms' spins compare the functionals more fairly. The field gradients weren't tested in that way. Quadrupole couplings of B, Zn, Ga, Ge and In may be somewhat off. Searching 47 defects again, with three times the random moves, found a state that was over 0.1 eV lower at 5 of their 154 stable charges (3%), all in oxides.", "definitions": "Couplings are for H = S·A·I, with the state's whole spin S, and include the sign of the isotope's magnetic moment. The isotropic part a is the contact term. The axial part b is half of the dipolar principal value of largest size, so an axial tensor has a + 2b along its axis and a − b across it. At g = 2, 28.0 MHz splits a line by 1 mT. Vzz is the electric field gradient's principal value of largest size, and η is |Vxx − Vyy|/|Vzz|. In the methods other than HSE06, b and Vzz are from the principal values whose axes lie nearest to HSE06's. An atom's spin is the net spin, in electrons, of all the space that is nearer to it than to any other atom, so a vacancy's is shared among its neighbours. The parts by angular momentum are those within its PAW sphere, which misses much of a diffuse orbital and can take in some of a neighbour's. Places are in Å from the defect's middle. They and the axes are in the Cartesian frame of the primitive cell below. A small v is a vacancy.", "notes": ["In HSE06, DD-PBE0, r²SCAN, PBEsol and PBEsol on the mesh the spin has clearly less symmetry than the point group given, so the values there are means over unlike nuclei or directions."], "structure_in_HSE06": {"in_words": "One Hg lies on a 4-fold site of Si, with 4 C at 2.15 to 2.22 Å.", "atoms_as_element_x_y_z_spin": ["Hg 0.00 0.00 0.00 0.11", "C -1.77 -0.97 -0.75 0.10", "C 0.01 0.05 2.16 0.01", "C 1.79 -0.95 -0.76 0.10", "C 0.03 2.09 -0.76 0.39"]}, "spin_on_all_atoms_by_element": {"HSE06": {"C": 0.84, "Hg": 0.11, "Si": 0.05}, "DD-PBE0": {"C": 0.83, "Hg": 0.11, "Si": 0.06}, "r²SCAN": {"C": 0.85, "Hg": 0.11, "Si": 0.05}, "PBEsol": {"C": 0.8, "Hg": 0.11, "Si": 0.09}, "PBEsol on the mesh": {"C": 0.79, "Hg": 0.11, "Si": 0.09}}, "isotopes": {"¹⁹⁹Hg": {"I": "1/2", "γ/2π_MHz/T": 7.712, "natural_abundance_percent": 16.87, "tests_on_radicals": {"with s-like spin": {"all_electron_a_in_HSE06_MHz": 6331, "VASP's_error_percent": {"HSE06": 7, "r²SCAN": 8, "PBEsol": 13}}, "VASP's_error_in_b_in_HSE06_percent": 9}}, "¹³C": {"I": "1/2", "γ/2π_MHz/T": 10.708, "natural_abundance_percent": 1.07, "tests_on_radicals": {"with s-like spin": {"all_electron_a_in_HSE06_MHz": 288, "VASP's_error_percent": {"HSE06": 1, "r²SCAN": 9, "PBEsol": 5}}, "with pure p spin": {"all_electron_a_in_HSE06_MHz": 83.2, "VASP's_error_percent": {"HSE06": 5, "r²SCAN": 40, "PBEsol": 19}}, "VASP's_error_in_b_in_HSE06_percent": 3}}, "²⁹Si": {"I": "1/2", "γ/2π_MHz/T": -8.465, "natural_abundance_percent": 4.6832, "tests_on_radicals": {"with s-like spin": {"all_electron_a_in_HSE06_MHz": -416, "VASP's_error_percent": {"HSE06": 1, "r²SCAN": -5, "PBEsol": 2}}, "with pure p spin": {"all_electron_a_in_HSE06_MHz": -145, "VASP's_error_percent": {"HSE06": 3, "r²SCAN": -15, "PBEsol": 8}}, "VASP's_error_in_b_in_HSE06_percent": -1}}}, "about_the_shells": "No symmetry was imposed on the runs. The approximate point group has those of the crystal's operations that keep the nearby atoms within 0.07 Å (0.2 Å in a flexible network, if its bonds match), and the main spins and their couplings within 15%, in HSE06 or on a mesh if one was run. Spins and tensors are averaged over it, since the supercell and its k-point often have less symmetry than the defect. Where they split like nuclei by more than that, the group found is too low. A shell is the nuclei of one element that lie about as far from the defect's middle and whose principal values match within about 5% of the largest, by symmetry or by chance. Its values are their mean, and its place, neighbours and axis are those of one of them. Only the defect's own atoms, those with the most spin and the most strongly coupled are given, and none that lies nearly as close to the defect's image in the next cell. The values are for one frozen structure, whose spin can be gathered on fewer atoms than ESR finds. A real centre that hops or tunnels between like distortions shows their average, and one on another of the host's sites may differ. This centre's point group is instead that of a tighter relaxation in our DFT code. Its atoms' places here fit that group too, but its main spins or their tensors depart from it by over 15%, so their means are rougher than usual.", "approximate_point_group": "Cs", "shells": [{"nucleus": "¹⁹⁹Hg", "count": 1, "role": "the defect's own", "place_Å": "0.00 0.00 0.00", "from_the_nearest_atom_with_the_most_spin_Å": 2.22, "neighbours": "4 C at 2.15 to 2.22 Å", "spin_on_each_atom": {"HSE06": 0.108, "DD-PBE0": 0.11, "r²SCAN": 0.106, "PBEsol": 0.11, "PBEsol on the mesh": 0.113}, "spin_in_its_sphere_in_HSE06": {"s": -0.01, "p": 0.067, "d": 0.051}, "isotropic_a_MHz": {"HSE06": -884, "DD-PBE0": -705, "r²SCAN": -796, "PBEsol": -308, "PBEsol on the mesh": -297}, "axial_b_MHz": {"HSE06": 154, "DD-PBE0": 144, "r²SCAN": 146, "PBEsol": 123, "PBEsol on the mesh": 126}, "principal_values_in_HSE06_MHz": [-1075, -1001, -577], "axis_of_b_in_HSE06": "0.00 0.99 -0.15"}, {"nucleus": "¹³C", "count": 1, "role": "the one with the most spin in HSE06", "place_Å": "0.03 2.09 -0.76", "neighbours": "3 Si at 1.84 to 1.85 Å and 1 Hg at 2.22 Å", "spin_on_each_atom": {"HSE06": 0.394, "DD-PBE0": 0.362, "r²SCAN": 0.378, "PBEsol": 0.294, "PBEsol on the mesh": 0.295}, "spin_in_its_sphere_in_HSE06": {"s": 0.012, "p": 0.214}, "isotropic_a_MHz": {"HSE06": 37.6, "DD-PBE0": 31.5, "r²SCAN": 62.4, "PBEsol": 23.0, "PBEsol on the mesh": 23.7}, "core's_part_of_a_in_HSE06_MHz": -44.5, "axial_b_MHz": {"HSE06": 37.2, "DD-PBE0": 34.4, "r²SCAN": 37.2, "PBEsol": 27.3, "PBEsol on the mesh": 27.7}, "principal_values_in_HSE06_MHz": [112, 1.26, -0.47], "axis_of_b_in_HSE06": "0.00 0.97 -0.25"}, {"nucleus": "¹³C", "count": 2, "place_Å": "-1.77 -0.97 -0.75", "from_the_nearest_atom_with_the_most_spin_Å": 3.55, "neighbours": "3 Si at 1.81 to 1.82 Å and 1 Hg at 2.15 Å", "spin_on_each_atom": {"HSE06": 0.099, "DD-PBE0": 0.101, "r²SCAN": 0.098, "PBEsol": 0.1, "PBEsol on the mesh": 0.09}, "spin_in_its_sphere_in_HSE06": {"s": 0.003, "p": 0.056}, "isotropic_a_MHz": {"HSE06": 6.77, "DD-PBE0": 5.86, "r²SCAN": 12.2, "PBEsol": 5.47, "PBEsol on the mesh": 4.96}, "core's_part_of_a_in_HSE06_MHz": -11.6, "axial_b_MHz": {"HSE06": 9.56, "DD-PBE0": 9.63, "r²SCAN": 9.56, "PBEsol": 9.05, "PBEsol on the mesh": 7.9}, "principal_values_in_HSE06_MHz": [25.9, -3.51, -2.08], "axis_of_b_in_HSE06": "0.63 0.76 0.14"}, {"nucleus": "²⁹Si", "count": 2, "place_Å": "-1.54 2.71 -0.01", "from_the_nearest_atom_with_the_most_spin_Å": 1.85, "neighbours": "4 C at 1.85 to 1.89 Å", "spin_on_each_atom": {"HSE06": 0.006, "DD-PBE0": 0.008, "r²SCAN": 0.005, "PBEsol": 0.011, "PBEsol on the mesh": 0.011}, "spin_in_its_sphere_in_HSE06": {"s": -0.003, "p": -0.005, "d": 0.009}, "isotropic_a_MHz": {"HSE06": 24.2, "DD-PBE0": 21.0, "r²SCAN": 22.0, "PBEsol": 14.3, "PBEsol on the mesh": 11.9}, "axial_b_MHz": {"HSE06": -0.37, "DD-PBE0": -0.44, "r²SCAN": -0.43, "PBEsol": -0.56, "PBEsol on the mesh": -0.26}, "principal_values_in_HSE06_MHz": [25.0, 24.3, 23.5]}, {"nucleus": "¹³C", "count": 2, "place_Å": "-1.53 4.50 -0.65", "from_the_nearest_atom_with_the_most_spin_Å": 2.87, "neighbours": "4 Si at 1.88 to 1.89 Å", "spin_on_each_atom": {"HSE06": 0.047, "DD-PBE0": 0.048, "r²SCAN": 0.049, "PBEsol": 0.049, "PBEsol on the mesh": 0.043}, "spin_in_its_sphere_in_HSE06": {"s": 0.003, "p": 0.029}, "isotropic_a_MHz": {"HSE06": 11.3, "DD-PBE0": 10.1, "r²SCAN": 14.7, "PBEsol": 8.42, "PBEsol on the mesh": 11.1}, "core's_part_of_a_in_HSE06_MHz": -5.97, "axial_b_MHz": {"HSE06": 5.42, "DD-PBE0": 5.42, "r²SCAN": 5.61, "PBEsol": 5.35, "PBEsol on the mesh": 4.52}, "principal_values_in_HSE06_MHz": [22.1, 6.04, 5.76], "axis_of_b_in_HSE06": "-0.30 0.95 -0.12"}, {"nucleus": "²⁹Si", "count": 1, "place_Å": "0.01 1.84 -2.58", "from_the_nearest_atom_with_the_most_spin_Å": 1.84, "neighbours": "4 C at 1.84 to 1.89 Å", "spin_on_each_atom": {"HSE06": 0.002, "DD-PBE0": 0.003, "r²SCAN": 0.001, "PBEsol": 0.005, "PBEsol on the mesh": 0.005}, "spin_in_its_sphere_in_HSE06": {"s": -0.002, "p": -0.006, "d": 0.007}, "isotropic_a_MHz": {"HSE06": 20.4, "DD-PBE0": 17.6, "r²SCAN": 19.1, "PBEsol": 12.5, "PBEsol on the mesh": 12.6}, "axial_b_MHz": {"HSE06": -0.25, "DD-PBE0": -0.17, "r²SCAN": -0.23, "PBEsol": -0.01, "PBEsol on the mesh": 0.02}, "principal_values_in_HSE06_MHz": [20.9, 20.5, 19.9], "axis_of_b_in_HSE06": "1.00 0.00 0.00"}, {"nucleus": "¹³C", "count": 1, "place_Å": "0.01 3.62 -3.20", "from_the_nearest_atom_with_the_most_spin_Å": 2.88, "neighbours": "4 Si at 1.88 to 1.89 Å", "spin_on_each_atom": {"HSE06": 0.026, "DD-PBE0": 0.026, "r²SCAN": 0.028, "PBEsol": 0.026, "PBEsol on the mesh": 0.03}, "spin_in_its_sphere_in_HSE06": {"s": 0.002, "p": 0.015}, "isotropic_a_MHz": {"HSE06": 8.55, "DD-PBE0": 7.48, "r²SCAN": 9.92, "PBEsol": 5.71, "PBEsol on the mesh": 6.45}, "core's_part_of_a_in_HSE06_MHz": -3.04, "axial_b_MHz": {"HSE06": 2.95, "DD-PBE0": 2.89, "r²SCAN": 3.1, "PBEsol": 2.77, "PBEsol on the mesh": 3.18}, "principal_values_in_HSE06_MHz": [14.5, 5.72, 5.46], "axis_of_b_in_HSE06": "0.00 0.83 -0.56"}, {"nucleus": "¹³C", "count": 2, "place_Å": "3.11 -3.53 -0.65", "from_the_nearest_atom_with_the_most_spin_Å": 6.41, "neighbours": "4 Si at 1.87 to 1.89 Å", "spin_on_each_atom": {"HSE06": 0.028, "DD-PBE0": 0.03, "r²SCAN": 0.03, "PBEsol": 0.033, "PBEsol on the mesh": 0.027}, "spin_in_its_sphere_in_HSE06": {"s": 0.001, "p": 0.018}, "isotropic_a_MHz": {"PBEsol": 5.29, "PBEsol on the mesh": 8.6}, "core's_part_of_a_in_HSE06_MHz": -3.72, "axial_b_MHz": {"HSE06": 3.36, "DD-PBE0": 3.51, "r²SCAN": 3.55, "PBEsol": 3.71, "PBEsol on the mesh": 2.8}, "principal_values_in_HSE06_MHz": [12.7, 2.67, 2.63], "axis_of_b_in_HSE06": "-0.61 0.79 0.09"}], "agreement_between_methods": {"about": "Each is against HSE06. The overlap is 1 − Σ|s − s′|/Σ(|s| + |s′|) over all atoms, and is 1 where their spins are the same. The counts and the mean are over the shells above that have a principal value of 5 MHz or more in HSE06, and the mean is of the changes' sizes, in the principal value whose axis lies nearest to that of HSE06's largest.", "DD-PBE0": {"overlap_of_the_atoms'_spins": 0.97, "shells_with_the_same_sign_of_a": "8 of 8", "same_strongest_shell": true, "mean_change_in_the_largest_principal_value_percent": 9}, "r²SCAN": {"overlap_of_the_atoms'_spins": 0.98, "shells_with_the_same_sign_of_a": "8 of 8", "same_strongest_shell": true, "mean_change_in_the_largest_principal_value_percent": 15}, "PBEsol": {"overlap_of_the_atoms'_spins": 0.9, "shells_with_the_same_sign_of_a": "8 of 8", "same_strongest_shell": true, "mean_change_in_the_largest_principal_value_percent": 26}}, "host_crystal": {"space_group": "P6_3mc", "primitive_cell_Å": ["3.0779 0.0000 0.0000", "-1.5390 2.6655 0.0000", "0.0000 0.0000 10.0772"], "supercell_matrix": [[0, 4, 0], [2, -1, -1], [-5, -2, 0]], "nearest_image_Å": 12.3}, "run_times": ["a rough start in PBEsol or PBEsol+U, an HSE06 relaxation, and the couplings in HSE06 and then in the three other methods, and in PBEsol on a mesh, in VASP (160 atoms): 3,613 s on 16 vCPUs (Intel Xeon)."]}